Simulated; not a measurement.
{"formula": "HgCdTeSe", "space_group": "R3m", "property": "lattice thermal conductivity", "of": {"temperature_K": 300}, "method": {"name": "the phonons' Boltzmann equation with three-phonon, four-phonon and isotope scattering but none by electrons, and wave-like tunnelling between branches, on forces from r²SCAN+rVV10", "program": "The DFT code, phono3py 4.13 and FourPhonon 1.3, with our own scripts for the force constants", "known_error": "In our test of r²SCAN near 300 K on 7 crystals with such strongly damped phonons, it was typically a factor of 1.4 from the measured value, and mostly too low. None of those was a metal or a magnet, or held hydrogen."}, "notes": ["Hg and Cd are ordered here on sites with like surroundings, over which a real sample may mix them at random. The conductivity is the ordered model's. Scattering by disorder is left out, so the disordered alloy's may be several times lower, above all where it mixes unlike masses.", "The conductivity is a mean over directions, for the perfect lattice as it is at 0 K, whether or not that survives to this temperature.", "The force constants were fitted to the forces in 150 randomly displaced supercells, without the long-range forces of Born charges, which need a gap.", "The strongest bonds set the cubic forces' share, which says little of a loosely held atom.", "The carriers' medians are weighted by the heat that each mode carries, and that of the free path needn't be the product of the other two. These medians follow whichever modes still carry the heat, so more scattering can raise them.", "Branches are counted from the lowest at each wavevector.", "The phonons' mesh has 3,249 wavevectors, and a listed mode's share of the heat is that of all its equivalent wavevectors together. The modes nearest Γ also stand for the longer waves that the mesh misses, so their shares, and those of the lowest frequencies, depend on the mesh. The four-phonon rates are sampled at random, so the lifetime and share of a mode that is scattered mostly that way can be far off.", "Tunnelling between branches is in the conductivity, and is left out of the shares of the heat and of the medians.", "The grains' walls are taken to scatter every phonon. The values by axis within one grain have the bulk crystal's tunnelling.", "The heat capacity and the diffusivity too are the vibrations' alone.", "The supercells' electrons are smeared by 0.2 eV, which weakens any anomaly that comes from the Fermi surface.", "Wavevectors q are in the reciprocal axes of the conventional cell.", "The values leave out spin–orbit coupling."], "caution": "Some of these results are doubtful; see the notes after them.", "values": {"conductivity_W_per_m_K": 0.91, "conductivity_by_axis_W_per_m_K": {"a": 1.0, "b": 1.0, "c": 0.7}, "isotopically_pure_conductivity_W_per_m_K": 0.91, "conductivity_in_100_nm_grains_W_per_m_K": 0.72, "conductivity_by_axis_within_one_100_nm_grain_W_per_m_K": {"a": 0.84, "b": 0.84, "c": 0.5}, "frequency_below_which_heat_is_carried_in_100_nm_grains_cm-1": {"50%": 41, "90%": 88}, "percent_of_heat_by_the_lowest_three_branches_in_100_nm_grains": 39, "lattice_thermal_diffusivity_mm2_per_s": 0.71, "isochoric_heat_capacity_MJ_per_m3_K": 1.28, "heat_carriers": {"median_free_path_nm": 7.9, "median_speed_km_per_s": 1.3, "median_lifetime_ps": 4.8, "percent_of_heat_capacity_that_carries_half_the_heat": 2.2}, "frequency_below_which_heat_is_carried_cm-1": {"50%": 33, "90%": 84}, "percent_of_heat_by_frequency_cm-1": {"0 to 10": 16, "10 to 20": 22, "20 to 30": 7, "30 to 40": 12, "40 to 50": 11, "50 to 60": 6, "60 to 70": 6, "70 to 80": 6, "80 to 90": 7, "90 to 100": 3, "over 100": 4}, "percent_of_heat_by_branch": {"1": 19, "2": 17, "3": 14, "4": 13, "5": 29, "6": 7, "7 to 12": 2}, "modes_that_carry_the_most_heat": [{"branch": 1, "at": "q = (1/19, 0, 0)", "equivalent_wavevectors": 6, "frequency_cm-1": 6, "speed_km_per_s": 1.3, "lifetime_ps": 230, "percent_of_heat": 5.1}, {"branch": 2, "at": "q = (1/19, 0, 0)", "equivalent_wavevectors": 6, "frequency_cm-1": 6, "speed_km_per_s": 1.4, "lifetime_ps": 170, "percent_of_heat": 4.2}, {"branch": 3, "at": "q = (0, 0, 1/3)", "equivalent_wavevectors": 2, "frequency_cm-1": 16, "speed_km_per_s": 3.2, "lifetime_ps": 45, "percent_of_heat": 2.5}, {"branch": 1, "at": "q = (1/19, 0, 1/3)", "equivalent_wavevectors": 6, "frequency_cm-1": 10, "speed_km_per_s": 1.5, "lifetime_ps": 83, "percent_of_heat": 2.3}, {"branch": 3, "at": "q = (1/19, 0, 0)", "equivalent_wavevectors": 6, "frequency_cm-1": 14, "speed_km_per_s": 3.0, "lifetime_ps": 20, "percent_of_heat": 2.1}, {"branch": 2, "at": "q = (0, 1/19, 1/3)", "equivalent_wavevectors": 6, "frequency_cm-1": 11, "speed_km_per_s": 1.5, "lifetime_ps": 69, "percent_of_heat": 1.9}, {"branch": 1, "at": "q = (0, 0, 1/3)", "equivalent_wavevectors": 2, "frequency_cm-1": 6, "speed_km_per_s": 1.1, "lifetime_ps": 210, "percent_of_heat": 1.4}, {"branch": 2, "at": "q = (0, 0, 1/3)", "equivalent_wavevectors": 2, "frequency_cm-1": 6, "speed_km_per_s": 1.1, "lifetime_ps": 210, "percent_of_heat": 1.4}], "heat_capacity_weighted_anharmonic_linewidth_percent_of_frequency": 7.3, "that_linewidth_without_four_phonon_scattering_percent": 4.0, "cubic_forces_at_classical_thermal_displacements_percent_of_harmonic": 26, "four_phonon_percent_of_heat_carrying_phonons_scattering": 44, "tunnelling_percent_of_conductivity": 8}, "structure": {"cell": {"a": 4.474, "c": 21.856}, "sites": [["Hg", "3a", 0, 0, 0], ["Cd", "3a", 0, 0, 0.4892], ["Te", "3a", 0, 0, 0.6189], ["Se", "3a", 0, 0, 0.122]], "relaxed_in": "r²SCAN+rVV10", "starting_structure": "a calculated one from the Alexandria database"}, "ground_state": {"method": "r²SCAN+rVV10", "program": "dft", "energy_above_hull_meV_per_atom": 41, "magnetic_order": "none"}, "notes_on_the_results": {"notes": ["In r²SCAN+rVV10 the crystal has no gap, or one of under 0.1 eV. Heat that electrons carry, which is most of a good metal's, is left out, and so is their scattering of phonons. In our test, InAs, InSb and black phosphorus, whose calculated gaps are under 0.1 eV, came within 13% of their measured conductivities. Cu, TiC and θ-TaN came within 15% of the lattice's part in published calculations that have that scattering, but W was 4 times as high. Al was about 2 to 3.5 times as high as published even without it. TiN, HfN, TaC and NbC, which were checked for their high values, were 4 to 9 times as high as published lattice parts.", "The conductivity would be 111% higher without four-phonon scattering, and 2% lower in the relaxation-time approximation. The rise without four-phonon scattering is more than those collisions' share suggests, partly since it rests on modes with little other scattering, which are sampled coarsely.", "Our own correction for the longest sound waves, which phono3py's mesh samples poorly, gives 9% of the conductivity.", "Tunnelling isn't calculated again for the mean values without four-phonon scattering, with one isotope of each element and in grains, but is held at 0.08 W/(m K).", "By the fitted force constants, the lowest optical mode at Γ is 21 cm⁻¹, moving the atoms mostly perpendicular to c, with 40% of its kinetic energy on Cd, 28% on Hg and 23% on Se; and the lowest mode of the waves that double the cell, at q = (0, 1/2, 1), is 10 cm⁻¹, moving the atoms mostly perpendicular to c, with 73% of its kinetic energy on Hg and 27% on Te. Under 40 cm⁻¹ the fit can be off by tens of cm⁻¹, and can hide a weak instability.", "At 300 K its phonons are strongly damped. Heat then also shifts their frequencies, which is left out, and can change the value by a third or more.", "A separate calculation of its harmonic spectrum, by frozen waves, found no imaginary mode at its own wavevectors.", "The remaining notes are on the crystal's structure and ground state.", "The ground state's bands, in r²SCAN+rVV10, touch or overlap only slightly, and that functional can close a real gap."]}, "run_times": {"this_property": ["Drawing of randomly displaced supercells: 1 s on 4 vCPUs (AMD EPYC).", "r²SCAN+rVV10 single point, 154 runs: from 11 s (16 atoms, 3×3×3 k-mesh) to 74 s (32 atoms, 60 k-points) on 16 vCPUs, summing to 67 min.", "phono3py and FourPhonon, phonon Boltzmann transport with three-phonon scattering and randomly sampled four-phonon processes, after a fit of force constants to given forces (4 atoms, 3,249 three-phonon q-points): 2.5 min on 16 vCPUs (Intel Xeon).", "Together these used 19 vCPU-hours."]}}